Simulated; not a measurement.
{"series": "Core levels after a step on α-cristobalite SiO₂(101) with 4.9 single silanols per nm²: first InL₃ binds at O–H and loses L as HL; and in this step O₃ enters the grafted atom's bond to L", "what_changes": "the ligand L", "about": "These values are gathered from the members' own records, and the series may have further members that aren't given here. A pair of members is compared in the methods that have both. The methods disagree on it if two put it in opposite orders, each by more than any stated margin, and it's otherwise too close to tell if one is within that margin. Signs are counted likewise. A percentage is null where the mean size is within the margin. Agreement between methods doesn't show that they're right.", "quantities": [{"quantity": "In 3d5/2 binding energy from the clean face's vacuum level, in eV", "methods_and_checks": ["Plane-wave PAW DFT in VASP 6.6.1, as the difference of total energies with and without a core hole, corrected on a surface for the hole's periodic images. Each functional takes the same structure, which r²SCAN+rVV10 in our DFT code relaxed, mostly from a learned potential's proposal. Each element's binding energies are tied to one measured line, so the functionals' agreement on their size shows little, and it's their changes between members that test them. The runs have a frozen core, and on our test molecules r²SCAN's 2p shifts of Al, Si, P and S were on average 6 to 7% larger than all-electron PySCF's, by up to 0.6 eV, and some metals' were off by as large a share or more. A small shift whose initial- and final-state parts nearly cancel can be off by a larger one. A member with unlike atoms of an element gives the sort that its note names. Unless the quantity names an element, that atom can be of another element from one member to the next, as the one that binds comes first. Outside metals each face has its own zero, its vacuum level, so a change of binding energy between faces includes that of their potentials, and spectra wouldn't show it as it stands. Members can differ in their site and coverage, and their own records have the known errors."], "members": [{"member": "Et", "note": "3d5/2 of In in C4H10InO3, bonded to O and C, and to 2 O of the surface; its sort is unchecked against measurements", "r²SCAN": 450.92, "HSE06": 450.99, "PBEsol": 450.8}, {"member": "Me", "note": "3d5/2 of In in C2H6InO3, bonded to 2 O and C, and to 2 O of the surface; its sort is unchecked against measurements", "r²SCAN": 450.99, "HSE06": 451.05, "PBEsol": 450.89}], "agreement": {"margin": 0.1, "all methods": {"on_each_member's_sign": {"agree": 2, "disagree": 0}, "on_each_pair's_order": {"agree": 0, "disagree": 0, "too_close_to_tell": 1}}, "HSE06 against r²SCAN": {"on_each_member's_sign": {"agree": 2, "disagree": 0}, "on_each_pair's_order": {"agree": 0, "disagree": 0, "too_close_to_tell": 1}, "mean_difference": 0.065, "mean_absolute_difference_as_percent_of_the_mean_size": 0.0, "mean_absolute_difference_in_changes_between_members_as_percent_of_their_mean_size": null}, "PBEsol against r²SCAN": {"on_each_member's_sign": {"agree": 2, "disagree": 0}, "on_each_pair's_order": {"agree": 0, "disagree": 0, "too_close_to_tell": 1}, "mean_difference": -0.11, "mean_absolute_difference_as_percent_of_the_mean_size": 0.0, "mean_absolute_difference_in_changes_between_members_as_percent_of_their_mean_size": null}}}, {"quantity": "O 1s binding energy from the clean face's vacuum level, in eV", "methods_and_checks": ["Plane-wave PAW DFT in VASP 6.6.1, as the difference of total energies with and without a core hole, corrected on a surface for the hole's periodic images. Each functional takes the same structure, which r²SCAN+rVV10 in our DFT code relaxed, mostly from a learned potential's proposal. Each element's binding energies are tied to one measured line, so the functionals' agreement on their size shows little, and it's their changes between members that test them. The runs have a frozen core, and on our test molecules r²SCAN's 2p shifts of Al, Si, P and S were on average 6 to 7% larger than all-electron PySCF's, by up to 0.6 eV, and some metals' were off by as large a share or more. A small shift whose initial- and final-state parts nearly cancel can be off by a larger one. A member with unlike atoms of an element gives the sort that its note names. Unless the quantity names an element, that atom can be of another element from one member to the next, as the one that binds comes first. Outside metals each face has its own zero, its vacuum level, so a change of binding energy between faces includes that of their potentials, and spectra wouldn't show it as it stands. Members can differ in their site and coverage, and their own records have the known errors."], "members": [{"member": "Et", "note": "1s of O in C4H10InO3, bonded to O and In; its sort is unchecked against measurements", "r²SCAN": 537.78, "HSE06": 537.87, "PBEsol": 537.83}, {"member": "Me", "note": "1s of O in C2H6InO3, bonded to O and In; its sort is unchecked against measurements", "r²SCAN": 537.92, "HSE06": 537.99, "PBEsol": 538.01}], "agreement": {"margin": 0.1, "all methods": {"on_each_member's_sign": {"agree": 2, "disagree": 0}, "on_each_pair's_order": {"agree": 1, "disagree": 0}}, "HSE06 against r²SCAN": {"on_each_member's_sign": {"agree": 2, "disagree": 0}, "on_each_pair's_order": {"agree": 1, "disagree": 0}, "mean_difference": 0.08, "mean_absolute_difference_as_percent_of_the_mean_size": 0.0, "mean_absolute_difference_in_changes_between_members_as_percent_of_their_mean_size": 14.3}, "PBEsol against r²SCAN": {"on_each_member's_sign": {"agree": 2, "disagree": 0}, "on_each_pair's_order": {"agree": 1, "disagree": 0}, "mean_difference": 0.07, "mean_absolute_difference_as_percent_of_the_mean_size": 0.0, "mean_absolute_difference_in_changes_between_members_as_percent_of_their_mean_size": 28.6}}}, {"quantity": "C 1s binding energy from the clean face's vacuum level, in eV", "methods_and_checks": ["Plane-wave PAW DFT in VASP 6.6.1, as the difference of total energies with and without a core hole, corrected on a surface for the hole's periodic images. Each functional takes the same structure, which r²SCAN+rVV10 in our DFT code relaxed, mostly from a learned potential's proposal. Each element's binding energies are tied to one measured line, so the functionals' agreement on their size shows little, and it's their changes between members that test them. The runs have a frozen core, and on our test molecules r²SCAN's 2p shifts of Al, Si, P and S were on average 6 to 7% larger than all-electron PySCF's, by up to 0.6 eV, and some metals' were off by as large a share or more. A small shift whose initial- and final-state parts nearly cancel can be off by a larger one. A member with unlike atoms of an element gives the sort that its note names. Unless the quantity names an element, that atom can be of another element from one member to the next, as the one that binds comes first. Outside metals each face has its own zero, its vacuum level, so a change of binding energy between faces includes that of their potentials, and spectra wouldn't show it as it stands. Members can differ in their site and coverage, and their own records have the known errors."], "members": [{"member": "Et", "note": "1s of C in C4H10InO3, bonded to 2 H, O and C; its sort is unchecked against measurements", "r²SCAN": 291.89, "HSE06": 291.98, "PBEsol": 291.82}, {"member": "Me", "note": "1s of C in C2H6InO3, bonded to 3 H and O; its sort is unchecked against measurements", "r²SCAN": 292.07, "HSE06": 292.14, "PBEsol": 291.98}], "agreement": {"margin": 0.1, "all methods": {"on_each_member's_sign": {"agree": 2, "disagree": 0}, "on_each_pair's_order": {"agree": 1, "disagree": 0}}, "HSE06 against r²SCAN": {"on_each_member's_sign": {"agree": 2, "disagree": 0}, "on_each_pair's_order": {"agree": 1, "disagree": 0}, "mean_difference": 0.08, "mean_absolute_difference_as_percent_of_the_mean_size": 0.0, "mean_absolute_difference_in_changes_between_members_as_percent_of_their_mean_size": 11.1}, "PBEsol against r²SCAN": {"on_each_member's_sign": {"agree": 2, "disagree": 0}, "on_each_pair's_order": {"agree": 1, "disagree": 0}, "mean_difference": -0.08, "mean_absolute_difference_as_percent_of_the_mean_size": 0.0, "mean_absolute_difference_in_changes_between_members_as_percent_of_their_mean_size": 11.1}}}, {"quantity": "shift from the substrate's own line, of a surface atom that the species has changed, in eV", "methods_and_checks": ["Plane-wave PAW DFT in VASP 6.6.1, as the difference of total energies with and without a core hole, corrected on a surface for the hole's periodic images. Each functional takes the same structure, which r²SCAN+rVV10 in our DFT code relaxed, mostly from a learned potential's proposal. Each element's binding energies are tied to one measured line, so the functionals' agreement on their size shows little, and it's their changes between members that test them. The runs have a frozen core, and on our test molecules r²SCAN's 2p shifts of Al, Si, P and S were on average 6 to 7% larger than all-electron PySCF's, by up to 0.6 eV, and some metals' were off by as large a share or more. A small shift whose initial- and final-state parts nearly cancel can be off by a larger one. A member with unlike atoms of an element gives the sort that its note names. Unless the quantity names an element, that atom can be of another element from one member to the next, as the one that binds comes first. Outside metals each face has its own zero, its vacuum level, so a change of binding energy between faces includes that of their potentials, and spectra wouldn't show it as it stands. Members can differ in their site and coverage, and their own records have the known errors."], "members": [{"member": "Et", "note": "1s of surface O bonded to Si, and to In of the species; its sort is unchecked against measurements", "r²SCAN": -1.51, "HSE06": -1.52, "PBEsol": -1.43}, {"member": "Me", "note": "1s of surface O bonded to Si, and to In of the species; its sort is unchecked against measurements", "r²SCAN": -1.7, "HSE06": -1.71, "PBEsol": -1.61}], "agreement": {"margin": 0.1, "all methods": {"on_each_member's_sign": {"agree": 2, "disagree": 0}, "on_each_pair's_order": {"agree": 1, "disagree": 0}}, "HSE06 against r²SCAN": {"on_each_member's_sign": {"agree": 2, "disagree": 0}, "on_each_pair's_order": {"agree": 1, "disagree": 0}, "mean_difference": -0.01, "mean_absolute_difference_as_percent_of_the_mean_size": 0.6, "mean_absolute_difference_in_changes_between_members_as_percent_of_their_mean_size": 0.0}, "PBEsol against r²SCAN": {"on_each_member's_sign": {"agree": 2, "disagree": 0}, "on_each_pair's_order": {"agree": 1, "disagree": 0}, "mean_difference": 0.085, "mean_absolute_difference_as_percent_of_the_mean_size": 5.3, "mean_absolute_difference_in_changes_between_members_as_percent_of_their_mean_size": 5.3}}}]}